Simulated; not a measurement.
{"formula": "Ti5Mn3", "space_group": "P4/mmm", "property": "relaxed structure and formation energy", "method": {"name": "r²SCAN", "program": "dft", "known_error": "On magnetic metals in our tests, it missed measured formation enthalpies by 0.08 eV per atom and volumes by 2% on average. Its competing phases and elements may have used any of our builds. Put on one zero, their energies agreed within 0.13 meV per atom in nine of ten, but about one magnetic run in fifty ended in another state."}, "notes": ["A learned potential took the relaxation's first steps, and DFT finished it. No distortion of lower symmetry was looked for, except any that an order of spins or orbitals brings, so the crystal may be unstable against one.", "The hull is built from a list of measured and predicted phases of these elements, in the same method. Most of those were relaxed by a learned potential and then loosely by DFT, which in a few left the potential's cell as it was.", "In our tests the cohesive energies of 22 transition metals missed by 0.4 eV per atom on average, and a compound carries its elements' errors in proportion.", "The states at the Fermi level are averaged over about 0.1 eV.", "A label such as Ti1 counts that element's sites, in the structure's order.", "The formation energy is relative to ω-Ti (lower in r²SCAN than its usual form) and antiferromagnetic δ-Mn (lower in r²SCAN than its usual form).", "r²SCAN can give a metal moments that are too large, or that the real one lacks, and can choose the wrong order."], "structure": {"cell": {"a": 3.021, "c": 12.645}, "sites": [["Ti", "1a", 0, 0, 0], ["Ti", "2g", 0, 0, 0.2288], ["Ti", "2h", 0.5, 0.5, 0.3888], ["Mn", "1b", 0, 0, 0.5], ["Mn", "2h", 0.5, 0.5, 0.121]], "relaxed_in": "r²SCAN", "before_relaxation": {"source": "a calculated one from the Alexandria database", "space_group": "P4/mmm", "cell": {"a": 3.02, "c": 12.497}, "sites": [["Ti", "1a", 0, 0, 0], ["Ti", "2g", 0, 0, 0.2295], ["Ti", "2h", 0.5, 0.5, 0.387], ["Mn", "1b", 0, 0, 0.5], ["Mn", "2h", 0.5, 0.5, 0.1235]]}}, "values": {"formation_energy_eV_per_atom": -0.069, "energy_above_hull_meV_per_atom": 24, "cohesive_energy_eV_per_atom": 4.21, "band_gap_eV": 0.0, "states_at_fermi_level_per_eV_per_atom": 0.7, "unenhanced_sommerfeld_coefficient_mJ_per_K2_per_mol_of_atoms": 1.66, "density_g_per_cm3": 5.81, "volume_Å3_per_atom": 14.43, "magnetic_order": "ferrimagnetic", "kind_of_order_is_decided_in_this_method": true, "net_moment_μB_per_formula_unit": 1.55, "dimensions_of_bonding": 3, "is_polar": false, "nearest_neighbours_Å": {"Ti–Mn": 2.53}, "neighbours": {"Ti1": "8 Mn at 2.63 Å and 6 Ti (2 at 2.89 and 4 at 3.02 Å)", "Ti2": "4 Mn at 2.53 Å and 9 Ti (1 at 2.89, 4 at 2.94 and 4 at 3.02 Å)", "Ti3": "4 Mn at 2.56 Å and 9 Ti (1 at 2.81, 4 at 2.94 and 4 at 3.02 Å)", "Mn1": "8 Ti at 2.56 Å and 4 Mn at 3.02 Å", "Mn2": "8 Ti (4 at 2.53 and 4 at 2.63 Å) and 5 Mn (4 at 3.02 and 1 at 3.06 Å)"}, "lowest_mixture_of_other_formulas": [{"formula": "TiMn", "space_group": "Pm-3m", "share_of_atoms": 0.75, "formation_energy_eV_per_atom": -0.124, "structure_is_by_analogy": true}, {"formula": "Ti", "share_of_atoms": 0.25}], "energy_above_that_mixture_meV_per_atom": 24}, "notes_on_the_results": {"notes": ["Learned potentials relaxed some other structures of this formula and put them higher, and DFT didn't calculate them. The nearest is in space group P6_3/mcm, and is estimated to lie about 60 meV per atom higher.", "The relaxed crystal is itself among the listed phases, one from Alexandria."]}, "run_times": {"relaxation_and_ground_state": ["The learned potential PET-OMat, first guess at the structure, which DFT may not use (8 atoms): 10 s on 4 vCPUs (AMD EPYC).", "r²SCAN single point, 5 runs (8 atoms, spin-polarised): from 2.8 min (98 k-points) to 8.0 min (392 k-points, light settings) on 4 vCPUs (AMD EPYC), summing to 27 min.", "r²SCAN relaxation, 3 runs (8 atoms, spin-polarised): from 12 s (324 k-points, 7 steps) to 23 s (288 k-points, 10 steps) on 16 vCPUs (AMD EPYC), summing to 51 s.", "r²SCAN single point, 78 runs: from 8 s (8 atoms, 392 k-points, light settings) to 66 s (8 atoms, 392 k-points, spin-polarised, light settings) on 4 vCPUs (AMD EPYC), summing to 39 min.", "r²SCAN single point, 6 runs (16 atoms, spin-polarised, light settings): from 14 s (196 k-points) to 27 s (200 k-points) on 16 vCPUs (AMD EPYC), summing to 2.2 min.", "r²SCAN single point with band energies (8 atoms, 768 k-points, bands at 196 k-points, spin-polarised): 18 s on 16 vCPUs (AMD EPYC).", "Together these used 5.3 vCPU-hours."]}}